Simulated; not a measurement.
{"material": "amorphous LaAlO₃", "defect": "Al vacancy", "method": "These results are calculated by density functional theory, in the hybrid HSE06 unless a key names another functional. The film is modelled by 6 periodic cells, with no surface, which were chosen from 8 for a low energy and a wide gap. First the learned potential PET-MAD-S 1.6 quenched them from the melt at about 60 K/ps, with springs to keep hot anions from pairing. r²SCAN then aged each by keeping whichever of over 100 local disturbances lowered it, and r²SCAN+rVV10 relaxed it to zero stress. Plain r²SCAN then relaxed its atoms once more. Each site is a random Al atom of a cell. The film only relaxes about the defect, and isn't melted or annealed with it. The search can move the defect by a bond or more, and to another place at each charge. Our plane-wave PAW DFT code relaxed each charge at fixed volume and spin, first in r²SCAN (500 eV) from distorted starts and from the neighbouring charges' structures, and then in HSE06 (450 eV) from the best of those, at the k-point (¼, ¼, ¼), with Γ too for the band edges. Spin–orbit coupling and zero-point motion are left out. Charged cells have Kumagai and Oba's correction, and vertical levels that of Gake et al., both in our own code, with the film's dielectric constants from perturbation theory in r²SCAN, at Γ in one to three of its cells.", "known_error": "In our tests, mostly on vacancies, H and main-group guests in oxides and nitrides, a site's thermodynamic level in HSE06 moved by 0.05 eV in VASP at the same structures (root mean square), by 0.2 in a cell four times as large, and by 0.2 with 60% more starts, which moved a mean of six sites by 0.1. Most hardly moved, and a few by 1 eV or more. Those starts moved HSE06's vertical levels by 0.4 eV, and formation energies in both HSE06 and r²SCAN by 0.2, apart from two sites in Si₃N₄. Where we compared them, HSE06's gaps of such cells lay from about 1.5 eV under measured ones (SiO₂ and AlN) to about 1 over (Nb₂O₅), so whether a level near an edge is in a real film's gap isn't settled.", "check_against_measurements": "In HSE06, eleven vertical levels in amorphous oxides were 0.9 eV from measured absorption, photoemission and detrapping energies (root mean square), which misses our bar of 0.6, though an absorption also has the attraction that these leave out. The error in a change was 1.2 eV, against 2.1 for predicting none. HSE06's thermodynamic levels in two silicate glasses failed against redox potentials in melts: under 80% of pairs were in order, and changes were worse than predicting none. A melt compensates each charge and these cells don't, and the errors follow the defect's charge, by about 1 eV for each unit.", "definitions": "A level is the Fermi level at which two relaxed charges are equal in energy, whatever barrier lies between them. A vertical level keeps the atoms of its first charge, and has no attraction between electron and hole. Each method's edges are its own highest filled and lowest empty levels of the same cell with nothing added. They can be tail states, and they and the film's own traps can lie on the miscoordinated atoms that a fast quench leaves. U is the level at which a charge gains an electron less that at which it loses one. It is given only at sites where every carrier is on or beside the defect, so its mean needn't be the difference of the mean levels. A carrier counts as spread if under about half of it lies in a sphere of 15 atoms' volume. So small a cell can't hold a shallow, hydrogen-like state. A state with no unpaired electron is spin-restricted. Each method has its own state of each charge, which is the lowest that it found, except that one with a spread carrier has to be 0.7 eV lower to count, and one with a carrier trapped elsewhere 0.5 eV. Charges that weren't tried can be lower, as the film itself can trap further carriers. A bond is any contact within 0.45 Å of the covalent radii's sum that no third atom bridges at over 80°. Formation energies have the Fermi level at the method's own valence edge, and exchange atoms with fcc Al. They leave out what the glass itself gained, where undoing the defect shows a gain. An atom's spin or share is that in its Voronoi cell.", "charges_tried": ["−1", "−2", "−3"], "site": "3 of 6", "place_angstrom": [6.73, 0.78, 8.24], "bonds_of_the_Al_that_was_there_in_r2scan": "O at 1.74, O at 1.75, O at 1.78, O at 1.79 Å", "the_host_cells_atoms_by_number_of_bonds_in_r2scan": {"Al": {"4": 19, "5": 2}, "La": {"6": 5, "7": 14, "8": 1, "9": 1}, "O": {"3": 23, "4": 38, "5": 2}}, "structure_before_relaxing_made_from_the_r2scan_host": {"lattice_angstrom": [[11.332, 0.289, -0.009], [0.288, 11.696, -0.043], [-0.014, -0.048, 11.391]], "positions_angstrom": {"Al1": [4.22, 6.89, 7.41], "Al2": [6.36, 9.76, 7.39], "Al3": [9.14, 10.61, 2.64], "Al4": [6.61, 5.69, 11.42], "Al5": [6.02, 2.15, 4.17], "Al6": [5.39, 3.03, 1.18], "Al7": [9.27, 9.07, 5.25], "Al8": [10.69, 9.24, 0.41], "Al9": [2.46, 10.74, 2.76], "Al10": [7.41, 11.11, 5.25], "Al11": [1.83, 2.21, 9.28], "Al12": [9.64, 5.77, 4.71], "Al13": [2.27, 3.76, 0.57], "Al14": [2.52, 9.67, 0.08], "Al15": [8.37, 2.14, 6.21], "Al16": [7.69, 10.4, 10.29], "Al17": [0.33, 8.42, 3.4], "Al18": [1.83, 5.72, 2.81], "Al19": [10.42, 1.6, 8.35], "Al20": [4.08, 7.48, 1.73], "La21": [7.16, 7.53, 2.71], "La22": [0.74, 7.24, 6.71], "La23": [10.28, 5.28, 1.05], "La24": [4.07, 8.84, 4.82], "La25": [1.41, 10.44, 8.62], "La26": [11.18, 1.09, 0.65], "La27": [5.16, 8.24, 10.09], "La28": [1.58, 6.44, 10.12], "La29": [5.7, 11.02, 2.06], "La30": [7.32, 6.85, 6.57], "La31": [8.86, 7.44, 9.9], "La32": [4.57, 4.0, 8.62], "La33": [3.71, 0.55, 6.22], "La34": [1.33, 3.65, 6.16], "La35": [4.19, 0.34, 10.24], "La36": [10.05, 4.83, 7.87], "La37": [11.36, 0.13, 5.2], "La38": [4.44, 5.01, 4.81], "La39": [2.5, 2.06, 3.14], "La40": [8.19, 2.7, 10.36], "La41": [8.75, 2.63, 3.09], "O42": [0.9, 5.41, 8.15], "O43": [11.14, 5.66, 5.6], "O44": [5.4, 5.62, 7.05], "O45": [6.68, 6.4, 9.81], "O46": [0.99, 8.23, 8.74], "O47": [1.59, 5.32, 1.06], "O48": [2.4, 3.65, 10.2], "O49": [7.17, 2.9, 5.22], "O50": [5.68, 11.31, 8.11], "O51": [2.44, 10.52, 6.48], "O52": [1.12, 2.66, 1.25], "O53": [5.78, 10.42, 5.69], "O54": [2.11, 4.34, 3.9], "O55": [7.66, 9.73, 2.36], "O56": [4.38, 2.38, 4.61], "O57": [1.89, 9.23, 3.41], "O58": [7.91, 9.44, 6.34], "O59": [3.21, 10.84, 1.17], "O60": [9.77, 1.91, 5.15], "O61": [5.22, 8.37, 7.45], "O62": [3.37, 9.92, 9.95], "O63": [4.96, 8.77, 2.56], "O64": [3.75, 3.53, 1.46], "O65": [8.91, 7.47, 4.58], "O66": [0.89, 0.22, 2.89], "O67": [9.0, 2.55, 7.82], "O68": [10.5, 9.46, 2.22], "O69": [1.67, 1.52, 5.32], "O70": [3.71, 6.55, 9.04], "O71": [6.22, 3.98, 11.37], "O72": [3.38, 6.54, 3.02], "O73": [3.4, 4.09, 6.66], "O74": [10.83, 7.5, 11.33], "O75": [9.23, 0.47, 2.06], "O76": [9.17, 9.74, -0.37], "O77": [10.13, 1.41, 10.04], "O78": [1.7, 0.75, 10.23], "O79": [11.07, 11.86, 7.42], "O80": [11.04, 9.12, 5.07], "O81": [8.59, 5.1, 5.97], "O82": [5.89, 6.99, 4.61], "O83": [8.08, 6.33, 0.85], "O84": [9.42, 4.93, 10.08], "O85": [7.49, 0.6, 6.64], "O86": [9.46, 3.07, 0.93], "O87": [0.76, 9.86, 11.37], "O88": [0.43, 2.48, 8.23], "O89": [7.25, 9.23, 8.97], "O90": [6.58, 0.5, 3.95], "O91": [6.18, 2.37, 8.69], "O92": [3.1, 7.04, 6.08], "O93": [3.8, 11.29, 3.76], "O94": [7.56, 0.32, 9.71], "O95": [3.06, 8.03, 0.41], "O96": [5.42, 6.73, 0.87], "O97": [9.02, 10.65, 4.44], "O98": [5.25, 1.35, 0.69], "O99": [0.45, 6.73, 3.13], "O100": [9.46, 4.92, 3.2], "O101": [3.29, 1.79, 8.36], "O102": [9.52, 7.13, 7.76], "O103": [6.15, 10.3, -0.23], "O104": [6.32, 3.06, 2.68]}}, "gap_in_hse06_ev": 5.32, "gap_in_r2scan_ev": 4.25, "levels": [{"charges": "−1/−2", "above_valence_edge_in_hse06_ev": 2.35, "below_conduction_edge_in_hse06_ev": 2.98, "above_valence_edge_in_r2scan_ev": 1.21}, {"charges": "−2/−3", "above_valence_edge_in_hse06_ev": 1.15, "below_conduction_edge_in_hse06_ev": 4.17, "above_valence_edge_in_r2scan_ev": 0.45}, {"charges": "−1/−3", "above_valence_edge_in_hse06_ev": 1.75, "below_conduction_edge_in_hse06_ev": 3.57, "above_valence_edge_in_r2scan_ev": 0.83}], "vertical_levels": [{"from_charge": "−2", "to_charge": "−3", "above_valence_edge_in_hse06_ev": 2.78, "below_conduction_edge_in_hse06_ev": 2.54}], "u_by_charge_in_hse06_ev": {"−2": -1.2}, "states_in_hse06": [{"charge": "−1", "unpaired_electrons": 0, "carriers": "on or beside the defect", "lowest_of_the_charges_tried_at_fermi_levels": "below 1.75 eV", "formation_energy_in_r2scan_ev": 10.6, "correction_included_in_hse06_ev": 0.17, "new_bonds_between_anions": ["O77–O94 at 1.44 Å"], "other_minima": [{"uncorrected_energy_over_this_in_hse06_ev": -0.17, "unpaired_electrons": 0, "carriers": "some trapped elsewhere in the film"}, {"uncorrected_energy_over_this_in_hse06_ev": 1.03, "unpaired_electrons": 0}], "unpaired_electrons_tried_in_either_method": [0, 2], "starts": {"HSE06": 5, "r²SCAN": 24}, "largest_force_ev_per_angstrom": 0.034, "relaxed_positions_of_atoms_that_moved_over_0.15_angstrom": {"Al2": [6.98, 10.39, 7.3], "Al4": [6.63, 5.95, 11.44], "Al6": [5.48, 3.17, 1.27], "Al10": [7.44, 11.22, 4.95], "Al11": [1.58, 2.17, 9.19], "Al14": [2.61, 9.8, 0.1], "Al15": [8.31, 1.81, 6.4], "Al16": [7.94, 10.48, 10.33], "Al19": [10.46, 1.47, 8.53], "La24": [4.14, 8.92, 4.94], "La25": [1.63, 10.52, 8.53], "La26": [11.05, 1.03, 0.75], "La27": [5.25, 8.68, 9.65], "La32": [4.45, 4.14, 8.67], "La35": [4.74, 0.64, 9.97], "La40": [7.92, 2.86, 10.36], "O45": [6.69, 6.73, 9.86], "O47": [1.56, 5.18, 0.99], "O48": [2.37, 3.45, 10.15], "O49": [7.09, 2.67, 5.49], "O50": [5.58, 11.13, 8.12], "O52": [1.17, 2.47, 1.19], "O53": [5.94, 10.48, 5.53], "O55": [7.61, 9.8, 2.22], "O58": [8.04, 9.23, 6.33], "O60": [9.64, 1.75, 5.19], "O62": [3.43, 10.22, 10.03], "O64": [3.76, 3.4, 1.38], "O67": [8.98, 2.4, 7.96], "O71": [6.27, 4.24, 11.52], "O73": [3.37, 3.87, 6.73], "O76": [9.31, 9.75, -0.3], "O77": [9.49, 0.82, 10.06], "O78": [0.52, 0.93, 9.87], "O83": [8.15, 6.48, 0.87], "O84": [9.24, 4.92, 10.05], "O85": [7.6, 0.18, 6.59], "O88": [0.26, 2.61, 8.08], "O89": [7.57, 9.52, 8.89], "O90": [6.64, 0.66, 3.74], "O91": [5.86, 2.52, 9.21], "O94": [8.09, 0.47, 9.98], "O96": [5.49, 6.87, 1.0], "O97": [8.98, 10.54, 4.3], "O98": [5.7, 1.52, 0.73], "O101": [2.91, 1.29, 8.46], "O103": [6.34, 10.53, -0.36], "O104": [6.28, 3.33, 2.87]}}, {"charge": "−2", "unpaired_electrons": 1, "carriers": "on or beside the defect", "formation_energy_in_r2scan_ev": 11.81, "correction_included_in_hse06_ev": 0.53, "Al_atoms_that_moved_over_1.2_angstrom_and_may_have_moved_the_defect": 1, "atoms_with_most_spin": [{"atom": "O91", "spin": 0.9, "from_where_the_vacancy_was_made_angstrom": 2.0, "bonds": "La at 2.38, La at 2.44, La at 2.64 Å"}], "other_minima": [{"uncorrected_energy_over_this_in_hse06_ev": -0.32, "unpaired_electrons": 1, "carriers": "some trapped elsewhere in the film"}, {"uncorrected_energy_over_this_in_hse06_ev": -0.24, "unpaired_electrons": 1, "carriers": "some trapped elsewhere in the film"}, {"uncorrected_energy_over_this_in_hse06_ev": 0.09, "unpaired_electrons": 1}], "unpaired_electrons_tried_in_either_method": [1], "starts": {"HSE06": 5, "r²SCAN": 18}, "largest_force_ev_per_angstrom": 0.015, "relaxed_positions_of_atoms_that_moved_over_0.15_angstrom": {"Al1": [4.04, 6.81, 7.37], "Al2": [7.29, 10.81, 7.84], "Al10": [7.39, 11.1, 5.06], "Al12": [9.37, 5.78, 4.83], "Al15": [8.3, 1.93, 6.28], "Al16": [7.75, 10.31, 10.41], "La22": [0.56, 7.18, 6.73], "La27": [5.18, 8.35, 9.78], "La30": [7.15, 7.2, 6.72], "La32": [4.4, 4.08, 8.58], "La33": [3.83, 0.45, 6.2], "La35": [4.59, 0.38, 9.98], "La36": [9.86, 4.82, 7.91], "La40": [7.99, 2.15, 10.58], "O43": [10.91, 5.56, 5.64], "O50": [5.54, 11.21, 7.96], "O53": [5.82, 10.34, 5.01], "O58": [8.06, 9.64, 6.42], "O61": [4.98, 8.26, 7.43], "O64": [3.79, 3.22, 1.29], "O70": [3.63, 6.41, 9.03], "O75": [9.19, 0.44, 1.89], "O81": [8.31, 5.31, 6.14], "O84": [9.78, 5.22, 10.14], "O85": [7.42, 0.41, 6.57], "O89": [7.42, 9.25, 8.99], "O90": [6.71, 0.64, 3.79], "O91": [6.02, 2.44, 9.18], "O92": [2.94, 6.94, 6.01], "O93": [3.73, 11.47, 3.71], "O94": [7.48, 0.04, 9.46], "O98": [5.85, 1.39, 0.53], "O100": [9.25, 4.94, 3.3]}}, {"charge": "−3", "unpaired_electrons": 0, "lowest_of_the_charges_tried_at_fermi_levels": "above 1.75 eV", "formation_energy_in_r2scan_ev": 12.26, "correction_included_in_hse06_ev": 1.09, "Al_atoms_that_moved_over_1.2_angstrom_and_may_have_moved_the_defect": 1, "unpaired_electrons_tried_in_either_method": [0], "starts": {"HSE06": 2, "r²SCAN": 13}, "largest_force_ev_per_angstrom": 0.01, "relaxed_positions_of_atoms_that_moved_over_0.15_angstrom": {"Al1": [4.08, 6.76, 7.37], "Al2": [7.32, 10.78, 7.8], "Al10": [7.42, 11.1, 5.03], "Al12": [9.42, 5.77, 4.81], "Al14": [2.63, 9.77, 0.04], "Al15": [8.26, 1.94, 6.28], "Al16": [7.79, 10.34, 10.41], "La25": [1.56, 10.48, 8.59], "La27": [5.19, 8.43, 9.72], "La30": [7.17, 7.17, 6.69], "La35": [4.8, 0.48, 9.87], "La36": [9.89, 4.82, 7.89], "La40": [7.86, 2.33, 10.38], "O43": [10.96, 5.58, 5.63], "O45": [6.76, 6.55, 9.78], "O50": [5.56, 11.1, 7.88], "O53": [5.87, 10.29, 4.93], "O58": [8.08, 9.61, 6.43], "O60": [9.65, 1.8, 5.16], "O61": [5.01, 8.24, 7.37], "O62": [3.46, 10.08, 9.93], "O64": [3.79, 3.18, 1.28], "O71": [6.31, 4.13, 11.45], "O76": [9.3, 9.8, -0.28], "O77": [9.92, 1.36, 10.06], "O78": [1.4, 0.74, 10.15], "O81": [8.36, 5.29, 6.11], "O84": [9.61, 5.15, 10.12], "O85": [7.44, 0.38, 6.55], "O89": [7.47, 9.26, 8.99], "O90": [6.73, 0.66, 3.79], "O91": [5.89, 2.42, 9.14], "O92": [2.97, 6.9, 6.02], "O93": [3.72, 11.46, 3.73], "O94": [7.44, 0.05, 9.43], "O97": [9.02, 10.6, 4.3], "O98": [5.95, 1.44, 0.56], "O100": [9.3, 4.92, 3.28], "O101": [3.2, 1.67, 8.29], "O104": [6.23, 3.24, 2.78]}}]}